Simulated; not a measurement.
{"formula": "ScCuSi", "space_group": "P-62m", "property": "orbital make-up of the electronic states", "method": {"name": "r²SCAN, with Löwdin's projections of the states", "program": "our DFT code", "known_error": "In our tests on 61 crystals, our DFT code and VASP agreed within 0.05 eV on a centre and 1 point on a share nine times in ten, but another choice of orbitals often changes a share by 10 to 60% of itself, and typically moves a centre by 0.1 eV, or by 0.3 for an early metal's d and 0.7 for a metal's p."}, "notes": ["Our DFT code projects the states on free atoms' orbitals, made orthogonal by Löwdin's method, and our own script averages over energy, so counts and shares are approximate.", "A shell's centre is the mean energy of the middle 80% of its filled states, over all its element's atoms, and its marks are the means around their 10% and 90% points. Its count includes its share of the bonds, so a formally empty shell has one too.", "Energies are from the Fermi level, and states are counted down to −12 eV, or −17 for Sc 3d and Si 3p. A shell may have gaps between its marks, so its centre is a mean and needn't be a level. Weight in a distant band can pull a mark far out, and the centre too.", "Densities of states are of both spins, and are converged to about 5%, except beside narrow peaks and in dips. Those at the Fermi level are averaged over about 0.1 eV, so beside a steep edge they take in its tail.", "The rest of the states lies in shells that aren't named, such as most elements' outer s, or in no orbital, as between the atoms. Most metals' empty p shells aren't projected on, so their neighbours' counts and shares take in part of that weight.", "The d shell of Sc is wide enough to take in part of the neighbours' states, so its weight in the filled states and at the Fermi level can be too high."], "structure": {"cell": {"a": 6.381, "c": 3.935}, "sites": [["Sc", "3f", 0.431, 0, 0], ["Cu", "3g", 0.758, 0, 0.5], ["Si", "1a", 0, 0, 0], ["Si", "2d", "1/3", "2/3", 0.5]], "relaxed_in": "r²SCAN", "starting_structure": "a calculated one from the Materials Project"}, "values": {"filled_shells": {"Sc 3d": {"electrons_per_atom": 2.0, "centre_eV": -2.32, "lower_mark_eV": -6.4, "upper_mark_eV": -0.5}, "Cu 3d": {"electrons_per_atom": 9.7, "centre_eV": -3.58, "lower_mark_eV": -4.5, "upper_mark_eV": -2.4}, "Si 3p": {"electrons_per_atom": 3.5, "centre_eV": -3.03, "lower_mark_eV": -5.5, "upper_mark_eV": -0.9}}, "states_at_the_fermi_level_per_eV_per_atom": 0.16, "mean_states_per_eV_per_atom_in_ranges_from_the_fermi_level": {"−1.5 to 0 eV": 0.43, "−0.3 to 0 eV": 0.17, "0 to 0.3 eV": 0.17, "0 to 1.5 eV": 0.53}, "shares_at_the_fermi_level_percent": {"Sc 3d": 63, "Si 3p": 19, "Cu 3d": 9, "the rest": 9}, "states_at_the_fermi_level_per_eV_per_atom_of_its_element": {"Sc 3d": 0.31, "Cu 3d": 0.043, "Si 3p": 0.093}}, "ground_state": {"method": "r²SCAN", "program": "our DFT code", "energy_above_hull_meV_per_atom": 0, "magnetic_order": "none"}, "notes_on_the_results": {"notes": ["Within 1.5 eV of the Fermi level the density of states, per eV and atom and averaged over about 0.1 eV, is highest (0.95) at +1.40 eV. Within 1.5 eV of the Fermi level it is lowest (0.15) at −0.15 eV."]}, "run_times": {"this_property": ["Our DFT code, r²SCAN single point with density of states (9 atoms, 441 k-points, 2,448-point k-mesh for the density of states): 10 s on 16 vCPUs (AMD EPYC)."]}}